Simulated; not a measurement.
{"formula": "SrP2", "space_group": "P2_1/c", "property": "vacancy", "of": {"defect": "P vacancy", "site": ["P", "4e", 0.2912, 0.6319, 0.9345], "charge": 0}, "method": {"name": "r²SCAN supercell, relaxed in a fixed cell", "program": "dft", "known_error": "In 25 pure metals the vacancy's energy was 0.3 eV from the measured one on average and up to 1.1 eV off, and five vacancies other than O's in compounds with a gap were 0.2 to 1.1 eV too low; no alloy or metallic compound was checked, and of magnetic compounds only two oxides, whose O vacancies were 0.3 and 0.9 eV too high."}, "notes": ["It is in a supercell of 72 atoms that repeats every 12.3 Å.", "In the compound the chemical potential of P is at most its element's, and wherever it is lower, the vacancy costs less by as much.", "Only the neutral defect was calculated, though in a crystal with a gap a charged one may cost less.", "An element's sites are numbered in the order in which the structure lists them."], "values": {"formation_energy_with_its_atom_put_in_its_element_eV": 1.38, "the_same_with_no_atom_moved_eV": 1.66, "element_as": "black P (space group Cmce; measured enthalpies usually start from red P or else from white P, which lies higher)", "change_of_net_moment_muB": 1.0}, "structure": {"cell": {"a": 6.152, "b": 11.947, "c": 7.499, "beta": 126.8}, "sites": [["Sr", "2a", 0, 0, 0], ["Sr", "4e", 0.2907, 0.1667, 0.6869], ["P", "4e", 0.1609, 0.6932, 0.3326], ["P", "4e", 0.2912, 0.6319, 0.9345], ["P", "4e", 0.4309, 0.6017, 0.2831]], "relaxed_in": "r²SCAN", "starting_structure": "a calculated one from the Materials Project"}, "ground_state": {"method": "r²SCAN", "program": "dft", "energy_above_hull_meV_per_atom": 0, "magnetic_order": "none"}, "notes_on_the_results": {"notes": ["Of the sites that DFT relaxed, the cheapest is P2.", "Relaxing moves the nearest atoms: 2 P by between 0.48 Å inwards and 0.05 Å outwards.", "The crystal's gap in r²SCAN is 1.05 eV, and the vacancy leaves 1.0 empty states in it, about 0.5 eV above the valence band. Its filled levels lie up to about 0.1 eV above the valence band.", "A learned potential (PET-OMat) gave DFT its first guesses, and found no other low minimum by pushing the atoms around this vacancy. From the undistorted crystal, DFT reached the same energy. Also relaxed: P3, 0.21 eV higher (its largest move is P's 0.43 Å and its shortest new contact is P–Sr at 3.49 Å); P1, 0.23 eV higher (its largest move is P's 0.80 Å and its shortest new contact is P–P at 2.98 Å).", "The remaining notes are on the crystal's structure and ground state.", "At its size, the gap in r²SCAN is typically 20 to 40% too narrow, by our tests, and can be under half the real one."]}, "run_times": {"this_property": ["The learned potential PET-OMat, relaxations of a supercell with a vacancy (71 atoms, 3 defect positions): 53 s on 16 vCPUs (AMD EPYC).", "r²SCAN relaxation in a fixed cell, 17 runs (5 k-points): from 31 s (71 atoms, 6 steps) to 68 s (71 atoms, spin-polarised, 6 steps) on 16 vCPUs, summing to 13 min.", "r²SCAN single point, 20 runs (71 atoms, spin-polarised): from 29 s (5 k-points) to 67 s (12 k-points) on 16 vCPUs, summing to 13 min.", "r²SCAN single point, 2 runs (18 atoms): 11 s (20 k-points) and 16 s (48 k-points) on 4 vCPUs (AMD EPYC).", "Together these used 7.2 vCPU-hours.", "Its runs, timed or not, include those on the perfect crystal, but not any shared ones behind its element's energy."]}}